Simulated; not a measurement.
{"formula": "CoCN2", "space_group": "P6_3/mmc", "property": "phonon spectrum", "method": {"name": "harmonic phonons by finite displacements in r²SCAN", "program": "The DFT code for the forces and phonopy 4.13 for the interpolation, with our own scripts for the force constants and sums", "known_error": "In our tests of r²SCAN on magnetic insulators, mostly with a U, the highest optical frequency at Γ, without any longitudinal shift, was typically 1% from the measured one and at worst 35% (17 crystals), and the entropy, which lacks the spins' part, up to 22% too low (4)."}, "notes": ["The force constants are from frozen waves at 8 distinct wavevectors, on a superlattice that is at least 12 Å across.", "The LO–TO splitting is from Born charges and ε∞ found by perturbation theory with PBEsol+U, on the crystal as relaxed in PBEsol+U, with a U of 3.32 eV on Co, so the longitudinal modes and the highest frequency are less sure than the rest.", "The sums over the modes are given whether or not the crystal survives to each temperature, and leave out anharmonicity, thermal expansion and the spins' part.", "An instability between the calculated wavevectors could be missed, as could a weak one to a uniform strain.", "The Debye temperature is that of a Debye spectrum with the same mean frequency, and can lie far from the usual one, which rests on the sound waves.", "The dispersion's lines are in the reciprocal axes of the conventional cell, and run from Γ up to the wave that doubles the primitive cell. A point with * is interpolated, which is least sure for the lowest branches, and can make a real mode imaginary. At ζ = 0 the longitudinal modes have their shift for that direction.", "The remaining notes are on the crystal's structure and ground state.", "r²SCAN can choose the wrong magnetic order, or give one to a crystal that really has none.", "r²SCAN puts the magnetic metals Cr, Fe and Co too low in energy beside many of their compounds, so this crystal's energy above the hull may be too high."], "caution": "The crystal's structure or ground state is in some doubt; see the notes after the results.", "values": {"has_imaginary_modes": false, "highest_frequency_cm-1": 2180, "optical_frequencies_at_gamma_cm-1": [54, 54, 227, 227, 245, 248, 248, 280, 282, 282, 312, 312, 377, 624, 624, 629, 629, 1291, 1314, 2043, 2178], "frequencies_at_zone_boundary_cm-1": {"A": [36, 36, 36, 36, 170, 170, 237, 237, 237, 237, 298, 298, 298, 298, 376, 376, 627, 627, 627, 627, 1303, 1303, 2178, 2178], "M": [150, 152, 161, 163, 192, 201, 215, 224, 245, 305, 308, 334, 338, 358, 385, 406, 631, 639, 661, 667, 1293, 1301, 2006, 2019], "L": [156, 156, 159, 159, 205, 205, 208, 208, 274, 274, 323, 323, 353, 353, 393, 393, 635, 635, 664, 664, 1297, 1297, 2012, 2012]}, "dispersion_cm-1": {"(ζ, 0, 0)": {"ζ = 0": [0, 0, 0, 54, 54, 227, 227, 245, 248, 248, 280, 282, 312, 312, 352, 377, 624, 624, 629, 641, 1291, 1314, 2043, 2178], "ζ = 1/8*": [39, 48, 71, 90, 99, 228, 232, 250, 253, 255, 282, 292, 309, 324, 350, 370, 626, 630, 631, 644, 1291, 1312, 2036, 2153], "ζ = 1/4": [87, 90, 104, 153, 168, 200, 234, 245, 258, 287, 288, 312, 322, 349, 352, 365, 630, 631, 646, 651, 1291, 1308, 2019, 2096], "ζ = 3/8*": [128, 130, 139, 172, 182, 219, 225, 232, 236, 300, 315, 321, 329, 355, 372, 394, 631, 636, 657, 662, 1292, 1303, 2007, 2043], "ζ = 1/2": [150, 152, 161, 163, 192, 201, 215, 224, 245, 305, 308, 334, 338, 358, 385, 406, 631, 639, 661, 667, 1293, 1301, 2006, 2019]}, "(ζ, ζ, 0)": {"ζ = 0": [0, 0, 0, 54, 54, 227, 227, 245, 248, 248, 280, 282, 312, 312, 352, 377, 624, 624, 629, 641, 1291, 1314, 2043, 2178], "ζ = 1/6*": [101, 114, 124, 160, 182, 188, 238, 259, 264, 282, 290, 306, 339, 348, 353, 367, 632, 635, 650, 652, 1291, 1307, 2014, 2078], "ζ = 1/4": [146, 161, 173, 173, 178, 217, 222, 270, 273, 281, 301, 319, 340, 355, 369, 393, 640, 644, 657, 658, 1293, 1301, 2001, 2024], "ζ = 1/3*": [154, 168, 180, 180, 215, 215, 237, 237, 290, 297, 297, 325, 353, 353, 358, 400, 648, 648, 657, 657, 1296, 1296, 2002, 2002], "ζ = 1/2": [150, 152, 161, 163, 192, 201, 215, 224, 245, 305, 308, 334, 338, 358, 385, 406, 631, 639, 661, 667, 1293, 1301, 2006, 2019]}, "(0, 0, ζ)": {"ζ = 0": [0, 0, 0, 54, 54, 227, 227, 245, 248, 248, 282, 282, 312, 312, 364, 377, 624, 624, 629, 629, 1291, 1314, 2163, 2178], "ζ = 1/8*": [10, 10, 47, 52, 52, 228, 228, 240, 247, 247, 283, 283, 310, 310, 365, 377, 625, 625, 629, 629, 1292, 1313, 2165, 2179], "ζ = 1/4*": [19, 19, 49, 49, 92, 224, 230, 230, 244, 244, 287, 287, 308, 308, 369, 378, 625, 625, 628, 628, 1294, 1311, 2169, 2180], "ζ = 3/8*": [28, 28, 43, 43, 133, 201, 233, 233, 241, 241, 292, 292, 303, 303, 373, 378, 626, 626, 628, 628, 1298, 1307, 2175, 2180], "ζ = 1/2": [36, 36, 36, 36, 170, 170, 237, 237, 237, 237, 298, 298, 298, 298, 376, 376, 627, 627, 627, 627, 1303, 1303, 2178, 2178]}}, "density_of_states": {"bin_width_cm-1": 200, "percent_of_modes": [21, 45, 0, 17, 0, 0, 8, 0, 0, 0, 8]}, "mean_frequency_cm-1": 552, "mean_frequency_by_element_cm-1": {"Co": 187, "C": 854, "N": 583}, "debye_temperature_of_the_mean_frequency_K": 1059, "widest_gap_cm-1": 686, "branch_groups": [{"branches": 16, "range_cm-1": [0, 406], "kinetic_energy_percent": {"N": 50, "Co": 37, "C": 13}}, {"branches": 4, "range_cm-1": [624, 667], "kinetic_energy_percent": {"C": 63, "N": 37}}, {"branches": 2, "range_cm-1": [1291, 1314], "kinetic_energy_percent": {"N": 100}}, {"branches": 2, "range_cm-1": [2000, 2180], "kinetic_energy_percent": {"C": 72, "N": 28}}], "zero_point_energy_meV_per_atom": 102.6, "vibrational_free_energy_meV_per_atom": {"50 K": 103, "100 K": 101, "200 K": 94, "298 K": 80, "600 K": 5, "1000 K": -144}, "vibrational_entropy_J_per_K_mol_atoms": {"50 K": 0.7, "100 K": 3.6, "200 K": 10.7, "298 K": 16.8, "600 K": 30.0, "1000 K": 41.2}, "isochoric_heat_capacity_J_per_K_mol_atoms": {"50 K": 1.9, "100 K": 6.9, "200 K": 13.5, "298 K": 16.7, "600 K": 20.9, "1000 K": 22.9}, "isochoric_specific_heat_at_298_K_J_per_g_K": 0.676, "mean_on_site_force_constant_N_per_m": {"Co": 140, "C": 850, "N": 483}, "rms_displacement_along_one_axis_at_298_K_Å": {"Co": 0.081, "C": 0.08, "N": 0.091}, "rms_displacement_along_one_axis_at_0_K_Å": {"Co": 0.042, "C": 0.055, "N": 0.06}, "rms_displacement_by_axis_at_298_K_Å": {"Co": {"c": 0.076, "perpendicular to c": 0.083}, "C": {"c": 0.071, "perpendicular to c": 0.085}, "N": {"c": 0.073, "perpendicular to c": 0.099}}}, "measured": ["Measured: highest zone-centre phonon 2090 cm⁻¹ (powder, infrared absorption in KBr)."], "structure": {"cell": {"a": 3.171, "c": 9.345}, "sites": [["Co", "2a", 0, 0, 0], ["C", "2c", "1/3", "2/3", 0.25], ["N", "4f", "1/3", "2/3", 0.1187]], "relaxed_in": "r²SCAN", "starting_structure": "a calculated one from the Materials Project"}, "ground_state": {"method": "r²SCAN", "program": "dft", "energy_above_hull_meV_per_atom": 109, "magnetic_order": "antiferromagnetic"}, "notes_on_the_results": {"notes": ["The optical frequencies at Γ are without the shift of the longitudinal modes, which takes none above the highest.", "The zone's boundary is listed only where a wave doubles the cell. The softest mode there has 63% of its kinetic energy on Co and 30% on N, and moves the atoms mostly perpendicular to c.", "The forces are those of its calculated antiferromagnetic order at 0 K.", "The remaining notes are on the crystal's structure and ground state.", "Without a U, the gap in r²SCAN of a compound with moments on an open d shell can be several times too narrow."]}, "run_times": {"this_property": ["r²SCAN single point (8 atoms, 1,152 k-points, spin-polarised): 28 s on 4 vCPUs (AMD EPYC).", "r²SCAN single point, 32 runs (spin-polarised): from 56 s (8 atoms, 1,152 k-points) to 4.8 min (32 atoms, 288 k-points) on 16 vCPUs, summing to 89 min.", "PBEsol+U single point, 6 runs (8 atoms, spin-polarised): from 7 s (60 k-points, light settings) to 14 s (128 k-points) on 4 vCPUs (AMD EPYC), summing to 59 s.", "PBEsol+U search for the lowest filling of the orbitals, 3 runs (8 atoms, spin-polarised, light settings): from 6 s (30 k-points) to 32 s (50 k-points) on 4 vCPUs (AMD EPYC), summing to 46 s.", "PBEsol+U relaxation (8 atoms, 147 k-points, spin-polarised, 7 steps): 30 s on 4 vCPUs (AMD EPYC).", "PBEsol+U relaxation, 3 runs (8 atoms, spin-polarised): from 11 s (128 k-points, 6 steps) to 14 s (480 k-points, 2 steps) on 16 vCPUs (AMD EPYC), summing to 39 s.", "PBEsol+U single point with band energies, 2 runs (8 atoms, 480 k-points, spin-polarised): 10 s (bands at 52 k-points) and 16 s (bands at 394 k-points) on 16 vCPUs (AMD EPYC).", "PBEsol+U DFPT permittivity and Born charges with their ground state (8 atoms, 192 k-points, further k-points of its own for the field's response, spin-polarised): 86 s on 16 vCPUs (Intel Xeon).", "phonopy, phonon spectrum and thermal properties from given force constants (8 atoms): 4 s on 4 vCPUs (AMD EPYC).", "phonopy, phonon density of states from given force constants (8 atoms): 3 s on 4 vCPUs (AMD EPYC).", "phonopy, phonon dispersion from given force constants (8 atoms): 2 s on 4 vCPUs (AMD EPYC).", "Together these used 24 vCPU-hours."]}}